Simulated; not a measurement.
{"formula": "ReGaGe", "space_group": "I4mm", "property": "a calculation that gave no result", "of": {"calculation": "an absorption spectrum with spin–orbit coupling", "settings": {"gap": "HSE06", "wavelength": 589, "thickness": 500}}, "method": {"name": "an absorption spectrum with spin–orbit coupling, for the crystal as relaxed in r²SCAN", "program": "dft"}, "notes": ["The remaining notes are on the crystal's structure and ground state.", "In an intermetallic compound, boride, carbide or silicide of a transition metal, the gap in r²SCAN can be too wide as well as too narrow."], "structure": {"cell": {"a": 3.258, "c": 8.144}, "sites": [["Re", "2a", 0, 0, 0], ["Ga", "2a", 0, 0, 0.331], ["Ge", "2a", 0, 0, 0.6571]], "relaxed_in": "r²SCAN", "starting_structure": "a calculated one, made by putting other elements into a structure from the Materials Project or the Crystallography Open Database and relaxing it with the learned potential PET-OMat"}, "ground_state": {"method": "r²SCAN", "program": "dft", "energy_above_hull_meV_per_atom": 35, "magnetic_order": "none"}, "notes_on_the_results": {"notes": ["With spin–orbit coupling r²SCAN's bands have no gap, against 0.09 eV without it, and a metal's spectrum with the coupling hasn't been set up here."]}, "run_times": {"this_calculation": ["r²SCAN single point, 3 runs (3 atoms): from 2 s (200 k-points) to 17 s (4,800 k-points) on 4 vCPUs, summing to 26 s.", "r²SCAN+SOC single point with band energies (3 atoms, 400 k-points, with a search for the band edges over many further k-points): 12 s on 4 vCPUs (AMD EPYC).", "Together these used 2.5 vCPU-minutes."]}}